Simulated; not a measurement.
{"formula": "Tl2Pb(TeO3)2", "space_group": "R-3m", "property": "spin–orbit splittings at the band edges", "method": {"name": "r²SCAN with spin–orbit coupling", "program": "dft", "known_error": "In our tests on 11 semiconductors with no atom heavier than tellurium, r²SCAN's split-off energies were typically 5% under the measured ones (in Carrier and Wei, arXiv:cond-mat/0403409), while its gaps are usually too narrow, and its spin splittings have had only one test against measurement (Sakano et al., arXiv:1205.3005)."}, "notes": ["The bands, and so the gap, were made self-consistent with spin–orbit coupling, with no atom moved.", "The crystal has an inversion, which with time reversal keeps every level twofold, so no band's spins are split.", "Coordinates of k are in the reciprocal axes of the conventional cell.", "The remaining notes are on the crystal's structure and ground state.", "The gap in r²SCAN+rVV10 is typically 20 to 30% too narrow, by our tests.", "With spin–orbit coupling a gap in r²SCAN+rVV10 is usually too narrow, so it needn't be nearer the real one than the gap without."], "values": {"r²SCAN_gap_without_the_coupling_eV": 2.5, "r²SCAN_gap_with_the_coupling_eV": 2.36, "valence_top_at": "Γ", "conduction_bottom_at": "near k = (0.03, 0.04, 0.01)", "valence_spin_splitting_meV": 0, "valence_spin_splitting_coefficient_α_eV_Å": 0, "conduction_spin_splitting_meV": 0, "conduction_spin_splitting_coefficient_α_eV_Å": 0}, "structure": {"cell": {"a": 6.166, "c": 19.761}, "sites": [["Tl", "6c", 0, 0, 0.1875], ["Pb", "3a", 0, 0, 0], ["Te", "6c", 0, 0, 0.3795], ["O", "18h", 0.1577, 0.8423, 0.58]], "relaxed_in": "r²SCAN+rVV10", "starting_structure": "a calculated one from the Alexandria database"}, "ground_state": {"method": "r²SCAN+rVV10", "program": "dft", "energy_above_hull_meV_per_atom": 84, "magnetic_order": "none"}, "notes_on_the_results": {"notes": ["Without the coupling, neither edge is a threefold level that lies clear of the other bands, so no split-off energy is given."]}, "run_times": {"this_property": ["r²SCAN single point, 2 runs (11 atoms): 4 s (50 k-points) and 6 s (196 k-points) on 4 vCPUs (AMD EPYC).", "r²SCAN single point with band energies, 2 runs (11 atoms, 50 k-points): 5 s (bands at 9 k-points) and 10 s (bands at 48 k-points) on 4 vCPUs (AMD EPYC).", "r²SCAN+SOC single point with band energies (11 atoms, 50 k-points, with a search for the band edges over many further k-points): 7 s on 16 vCPUs (Intel Xeon).", "Together these used 3.5 vCPU-minutes."]}}